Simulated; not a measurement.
{"material": "amorphous B₂Sr₂O₅ on InAs", "family": "amorphous insulators on silicon, germanium and other cubic channels", "design": {"channel": "InAs", "host": "B", "guest": "Sr", "share": 0.5, "nitrogen": 0}, "what": "one periodic stack of amorphous B₂Sr₂O₅ and InAs(001), with two interfaces", "formula": "In48Sr38As40B38O107", "method": "A stack is periodic, with two abrupt interfaces on InAs(001), and has no native oxide, interlayer, hydrogen or fixed charge. Both of the channel's faces end in In. The insulator has just enough extra anions to take the electrons of the faces' cut bonds. The insulator was melted and quenched between the faces by the learned potential PET-MAD, with every mass set to 25 u, under restraints that keep the channel whole, its back bonds free of anions, the anions apart and the film unpolarised. Then r²SCAN relaxed it for up to about eight steps at one k-point, with the channel's inner planes held, and lined up the two sides by the potentials at their atoms. The insulator's edges are medians over 6 cells of the glass alone, which PET-MAD quenched and r²SCAN relaxed. They are from PBE0 with 1/ε∞ of exact exchange, in one snapshot of PET-MAD's zero-point and 300 K vibrations. The channel's edges are HSE06's at r²SCAN's lattice, with the valence edge raised as spin–orbit coupling raises r²SCAN's. The code is our DFT code, but for the channel's lattice and spin–orbit shift and the glass's ε∞, which are VASP's.", "check_against_measurements": {"summary": "This method failed its check, against internal photoemission from one group on 12 channels and photoemission from seven groups on silicon. Between channels, a change in the insulator's conduction edge over the channel's valence edge was 0.68 eV off (root mean square), where 0.5 was allowed and predicting no change gives 0.70. A change of insulator was 0.69 eV off for electrons, against 0.64, and 0.87 for holes, against 0.92. Without silica, both were about twice as far off as predicting no change. Against internal photoemission, the conduction edges of insulators other than silica lay 0.5 eV too low on silicon, on average, and 0.5 eV too high on germanium. Barriers for holes were 0.7 eV too high on average, and Al₂O₃'s and HfO₂'s on silicon 0.9 to 2.3 eV too high. Nine of the alloy channels weren't compared, SiGe among them. The channel's gap, which the barrier for electrons subtracts, is unchecked, as are the density, the permittivity and the bonds.", "properties": {}}, "caveats": ["The potential feels no long-range field, and it sets where the ions near the interface end up, and so the interface's dipole. Melting eight pairs again in r²SCAN moved their mean barriers by up to 0.7 eV, and the standard errors leave that out.", "A stack has a gap if r²SCAN gives it over 0.3 eV at its one k-point. The others are averaged in, and the mean is unsound if they are the majority.", "By our own rule, a cell is partly crystallised if its cations' strongest Bragg peak is over half a perfect crystal's. Glassy ones have 0.15 to 0.4 of it, and some lie between.", "The hybrid's gaps of these glasses can miss those of real films by about 2 eV either way. Silica's is 9.9 eV against a measured 8.9 (Afanas'ev and Stesmans, 2000)."], "this_stack": {"electron_barrier_ev": 3.661, "hole_barrier_ev": 2.835, "r2scan_gap_at_one_k_point_ev": 1.201}, "mean_of_all_stacks": {"electron_barrier_ev": 3.732, "hole_barrier_ev": 2.763, "percent_with_a_gap": 100.0}, "partly_crystallised": false, "strongest_bragg_peak_of_the_cations": 0.097, "mean_atom_of_the_channel_faces": {"bonds_to_insulator_anions": 2.375, "bonds_to_insulator_cations": 0.062, "bonds_along_the_face": 0.0, "share_with_under_four_bonds": 0.0}, "largest_force_left_ev_angstrom": 0.23, "quench_ps": 13.8, "structure_from_learned_potential": {"lattice_angstrom": [[12.219, 0.0, 0.0], [0.0, 12.219, 0.0], [0.0, 0.0, 37.742]], "sites_fractional": [["In", 0.0084, 0.0178, 0.4045], ["In", 0.2411, 0.233, 0.4067], ["In", 0.0094, 0.5095, 0.4006], ["In", 0.2366, 0.7388, 0.4042], ["In", 0.5194, 0.0176, 0.403], ["In", 0.7791, 0.2786, 0.403], ["In", 0.4822, 0.471, 0.4061], ["In", 0.7696, 0.7827, 0.421], ["As", 0.1337, 0.374, 0.3647], ["As", 0.3776, 0.1266, 0.365], ["As", 0.1251, 0.8777, 0.3652], ["As", 0.3786, 0.622, 0.3676], ["As", 0.6286, 0.3792, 0.364], ["As", 0.877, 0.1315, 0.3633], ["As", 0.6384, 0.8715, 0.3698], ["As", 0.8708, 0.6401, 0.3678], ["In", 0.0047, 0.2549, 0.3236], ["In", 0.2519, 0.0001, 0.3244], ["In", 0.999, 0.7495, 0.3246], ["In", 0.253, 0.502, 0.3241], ["In", 0.5035, 0.2526, 0.324], ["In", 0.7512, 0.0003, 0.3248], ["In", 0.5053, 0.7505, 0.3264], ["In", 0.7559, 0.5094, 0.3249], ["As", 0.125, 0.125, 0.2833], ["As", 0.375, 0.375, 0.2833], ["As", 0.125, 0.625, 0.2833], ["As", 0.375, 0.875, 0.2833], ["As", 0.625, 0.125, 0.2833], ["As", 0.875, 0.375, 0.2833], ["As", 0.625, 0.625, 0.2833], ["As", 0.875, 0.875, 0.2833], ["In", 0.0, 0.0, 0.2428], ["In", 0.25, 0.25, 0.2428], ["In", 0.0, 0.5, 0.2428], ["In", 0.25, 0.75, 0.2428], ["In", 0.5, 0.0, 0.2428], ["In", 0.75, 0.25, 0.2428], ["In", 0.5, 0.5, 0.2428], ["In", 0.75, 0.75, 0.2428], ["As", 0.125, 0.375, 0.2023], ["As", 0.375, 0.125, 0.2023], ["As", 0.125, 0.875, 0.2023], ["As", 0.375, 0.625, 0.2023], ["As", 0.625, 0.375, 0.2023], ["As", 0.875, 0.125, 0.2023], ["As", 0.625, 0.875, 0.2023], ["As", 0.875, 0.625, 0.2023], ["In", 0.0, 0.25, 0.1619], ["In", 0.25, 0.0, 0.1619], ["In", 0.0, 0.75, 0.1619], ["In", 0.25, 0.5, 0.1619], ["In", 0.5, 0.25, 0.1619], ["In", 0.75, 0.0, 0.1619], ["In", 0.5, 0.75, 0.1619], ["In", 0.75, 0.5, 0.1619], ["As", 0.125, 0.125, 0.1214], ["As", 0.375, 0.375, 0.1214], ["As", 0.125, 0.625, 0.1214], ["As", 0.375, 0.875, 0.1214], ["As", 0.625, 0.125, 0.1214], ["As", 0.875, 0.375, 0.1214], ["As", 0.625, 0.625, 0.1214], ["As", 0.875, 0.875, 0.1214], ["In", 0.9945, 0.0032, 0.0805], ["In", 0.2456, 0.2562, 0.0814], ["In", 0.0023, 0.5009, 0.0811], ["In", 0.2496, 0.7489, 0.0798], ["In", 0.5071, 0.9919, 0.0825], ["In", 0.7564, 0.2457, 0.0832], ["In", 0.4919, 0.506, 0.0824], ["In", 0.7555, 0.7513, 0.0791], ["As", 0.1309, 0.3864, 0.0393], ["As", 0.3738, 0.1185, 0.0467], ["As", 0.1117, 0.8695, 0.0401], ["As", 0.376, 0.6263, 0.0387], ["As", 0.625, 0.3735, 0.0494], ["As", 0.8734, 0.1341, 0.0377], ["As", 0.6389, 0.8902, 0.0385], ["As", 0.8876, 0.6272, 0.0391], ["In", 0.0018, 0.2651, 0.0009], ["In", 0.2283, 0.0174, 0.0097], ["In", 0.0031, 0.7468, 0.9916], ["In", 0.2577, 0.5006, 0.9947], ["In", 0.5104, 0.239, 0.0122], ["In", 0.7297, 0.0418, 0.9942], ["In", 0.5251, 0.7435, 0.0049], ["In", 0.73, 0.5116, 0.0113], ["B", 0.5526, 0.4547, 0.6698], ["Sr", 0.6868, 0.9866, 0.6726], ["O", 0.0746, 0.6308, 0.6379], ["O", 0.5763, 0.1822, 0.4853], ["O", 0.9689, 0.7308, 0.8294], ["O", 0.9053, 0.3267, 0.7051], ["O", 0.8184, 0.5088, 0.7983], ["O", 0.2571, 0.8297, 0.7146], ["Sr", 0.6904, 0.371, 0.8273], ["B", 0.1654, 0.1186, 0.9524], ["Sr", 0.0422, 0.8033, 0.6801], ["O", 0.1769, 0.3598, 0.8485], ["O", 0.8582, 0.2129, 0.6145], ["O", 0.3046, 0.7954, 0.4535], ["O", 0.1076, 0.5222, 0.8756], ["Sr", 0.1222, 0.3175, 0.7852], ["O", 0.7425, 0.2693, 0.5667], ["O", 0.4993, 0.4655, 0.8104], ["O", 0.9058, 0.3893, 0.4266], ["Sr", 0.7059, 0.6366, 0.9292], ["O", 0.8329, 0.9751, 0.9539], ["O", 0.3829, 0.5463, 0.888], ["B", 0.3449, 0.2484, 0.7682], ["B", 0.643, 0.0451, 0.5746], ["O", 0.6247, 0.1333, 0.4256], ["O", 0.4664, 0.4726, 0.6876], ["O", 0.6021, 0.143, 0.9769], ["O", 0.3999, 0.2961, 0.5727], ["Sr", 0.2895, 0.887, 0.5464], ["O", 0.0731, 0.8364, 0.5253], ["O", 0.0118, 0.1638, 0.7664], ["B", 0.949, 0.4118, 0.7234], ["O", 0.8184, 0.6665, 0.456], ["O", 0.7323, 0.6564, 0.863], ["O", 0.361, 0.3677, 0.4279], ["B", 0.0164, 0.4932, 0.5215], ["O", 0.2697, 0.6054, 0.6576], ["O", 0.5447, 0.9413, 0.6274], ["O", 0.8023, 0.1898, 0.8212], ["B", 0.8533, 0.9665, 0.452], ["Sr", 0.0566, 0.2138, 0.6833], ["O", 0.7236, 0.3789, 0.7611], ["B", 0.3935, 0.8575, 0.4655], ["Sr", 0.5853, 0.9893, 0.4949], ["O", 0.9032, 0.0649, 0.4552], ["B", 0.3462, 0.6545, 0.7807], ["O", 0.8731, 0.7802, 0.9576], ["B", 0.9909, 0.8181, 0.8494], ["O", 0.2472, 0.1625, 0.6988], ["Sr", 0.2394, 0.3144, 0.5361], ["B", 0.8666, 0.4255, 0.9476], ["Sr", 0.3663, 0.0313, 0.8134], ["Sr", 0.4411, 0.0644, 0.9306], ["O", 0.6005, 0.5088, 0.5115], ["O", 0.4212, 0.8555, 0.5013], ["Sr", 0.2435, 0.4768, 0.7129], ["O", 0.3834, 0.2194, 0.6566], ["B", 0.773, 0.1974, 0.5911], ["B", 0.286, 0.2379, 0.6742], ["O", 0.1173, 0.1438, 0.922], ["O", 0.0736, 0.578, 0.506], ["O", 0.2695, 0.1816, 0.7843], ["O", 0.6439, 0.9296, 0.5726], ["O", 0.2852, 0.7164, 0.9352], ["O", 0.4108, 0.36, 0.9904], ["O", 0.4266, 0.8173, 0.9652], ["B", 0.8626, 0.2251, 0.8503], ["O", 0.0339, 0.9996, 0.6968], ["B", 0.3112, 0.3579, 0.4613], ["O", 0.122, 0.1462, 0.986], ["O", 0.4749, 0.6696, 0.9279], ["O", 0.5792, 0.499, 0.4493], ["O", 0.4054, 0.5941, 0.5906], ["Sr", 0.7459, 0.9889, 0.8813], ["O", 0.9221, 0.1485, 0.8698], ["O", 0.0218, 0.3844, 0.5109], ["O", 0.1489, 0.9687, 0.8129], ["O", 0.1223, 0.0583, 0.6095], ["Sr", 0.9226, 0.0116, 0.6097], ["Sr", 0.9399, 0.3336, 0.5687], ["O", 0.316, 0.3528, 0.7567], ["O", 0.9559, 0.5191, 0.5517], ["B", 0.1282, 0.4626, 0.8456], ["O", 0.3385, 0.4151, 0.4904], ["Sr", 0.0378, 0.3128, 0.898], ["O", 0.7171, 0.2793, 0.4545], ["O", 0.8725, 0.1042, 0.6842], ["O", 0.1464, 0.6732, 0.7266], ["B", 0.2255, 0.7423, 0.7355], ["O", 0.457, 0.928, 0.4455], ["B", 0.8021, 0.4582, 0.7669], ["B", 0.3068, 0.5949, 0.5733], ["O", 0.8767, 0.4882, 0.7394], ["Sr", 0.5214, 0.3888, 0.7485], ["Sr", 0.9959, 0.6209, 0.773], ["O", 0.8665, 0.335, 0.8596], ["O", 0.4379, 0.1289, 0.8658], ["O", 0.9375, 0.9774, 0.5464], ["O", 0.4338, 0.8947, 0.6957], ["B", 0.1874, 0.7232, 0.9545], ["Sr", 0.7665, 0.4815, 0.4683], ["Sr", 0.4015, 0.121, 0.5996], ["Sr", 0.0823, 0.6581, 0.5688], ["O", 0.9509, 0.3512, 0.9565], ["O", 0.2251, 0.2833, 0.462], ["O", 0.0887, 0.4993, 0.8134], ["O", 0.2669, 0.9233, 0.613], ["B", 0.9279, 0.0068, 0.685], ["O", 0.1042, 0.8386, 0.8599], ["O", 0.9292, 0.7925, 0.7396], ["Sr", 0.5623, 0.3067, 0.5349], ["O", 0.7266, 0.0894, 0.5957], ["B", 0.551, 0.9002, 0.5938], ["Sr", 0.0103, 0.2467, 0.4613], ["O", 0.6403, 0.6341, 0.9894], ["O", 0.0771, 0.8715, 0.6179], ["Sr", 0.1623, 0.045, 0.7478], ["O", 0.4122, 0.5782, 0.7631], ["B", 0.3966, 0.736, 0.9427], ["O", 0.9213, 0.8954, 0.8631], ["B", 0.3662, 0.3424, 0.957], ["B", 0.8826, 0.8786, 0.7502], ["B", 0.7046, 0.7499, 0.8513], ["O", 0.2387, 0.0922, 0.5589], ["Sr", 0.8198, 0.1817, 0.7505], ["O", 0.876, 0.4962, 0.9206], ["O", 0.1013, 0.2228, 0.5769], ["B", 0.469, 0.5646, 0.909], ["O", 0.1145, 0.1319, 0.4229], ["Sr", 0.3911, 0.7969, 0.6396], ["O", 0.355, 0.9642, 0.7494], ["O", 0.7532, 0.9277, 0.4623], ["Sr", 0.7558, 0.2716, 0.6682], ["O", 0.5559, 0.4979, 0.9147], ["Sr", 0.502, 0.6797, 0.5399], ["Sr", 0.2668, 0.6018, 0.4832], ["O", 0.7672, 0.4183, 0.9663], ["O", 0.8398, 0.9652, 0.7618], ["O", 0.2791, 0.7312, 0.7688], ["Sr", 0.9115, 0.5491, 0.8572], ["B", 0.5371, 0.1757, 0.8741], ["B", 0.1728, 0.6135, 0.6462], ["O", 0.5641, 0.1013, 0.559], ["B", 0.1839, 0.8968, 0.8382], ["O", 0.2257, 0.3324, 0.6676], ["O", 0.9171, 0.8864, 0.4322], ["B", 0.3569, 0.897, 0.7212], ["O", 0.2279, 0.5153, 0.5788], ["Sr", 0.9581, 0.0444, 0.8148], ["Sr", 0.3553, 0.4141, 0.6201], ["O", 0.6435, 0.1488, 0.7006], ["O", 0.2883, 0.8758, 0.8472], ["Sr", 0.4506, 0.1072, 0.7088], ["O", 0.6371, 0.4292, 0.6531], ["O", 0.3669, 0.6251, 0.816], ["O", 0.4135, 0.2694, 0.9341], ["O", 0.4517, 0.213, 0.7638], ["Sr", 0.3691, 0.3555, 0.8731], ["B", 0.1554, 0.1269, 0.58], ["O", 0.4718, 0.8364, 0.5799], ["O", 0.1135, 0.8048, 0.9495], ["O", 0.4609, 0.6159, 0.4827], ["O", 0.1236, 0.6268, 0.4282], ["O", 0.1584, 0.6423, 0.9784], ["O", 0.8773, 0.9169, 0.6686], ["B", 0.1586, 0.9462, 0.614], ["B", 0.805, 0.8639, 0.9466], ["Sr", 0.9983, 0.7243, 0.4674], ["B", 0.6355, 0.1987, 0.4555], ["Sr", 0.2455, 0.6764, 0.8693], ["B", 0.0053, 0.9098, 0.535], ["O", 0.058, 0.4255, 0.7294], ["O", 0.2758, 0.4055, 0.9491], ["O", 0.2824, 0.6815, 0.5497], ["O", 0.6067, 0.1214, 0.8974], ["O", 0.6738, 0.8434, 0.842], ["B", 0.4366, 0.5441, 0.8001], ["O", 0.561, 0.2829, 0.8661], ["Sr", 0.0317, 0.9587, 0.9139], ["O", 0.253, 0.045, 0.9552], ["B", 0.5417, 0.5405, 0.4816], ["Sr", 0.6211, 0.315, 0.9293], ["O", 0.7165, 0.8434, 0.9264]]}, "structure_after_r2scan": {"lattice_angstrom": [[12.219, 0.0, 0.0], [0.0, 12.219, 0.0], [0.0, 0.0, 37.742]], "sites_fractional": [["In", 0.0004, 0.0142, 0.4024], ["In", 0.2341, 0.2304, 0.405], ["In", 0.0009, 0.505, 0.3998], ["In", 0.2301, 0.7351, 0.403], ["In", 0.5151, 0.0141, 0.4023], ["In", 0.767, 0.2763, 0.4023], ["In", 0.4788, 0.4722, 0.4055], ["In", 0.7615, 0.7755, 0.4197], ["As", 0.1296, 0.3737, 0.3638], ["As", 0.3742, 0.1248, 0.3646], ["As", 0.122, 0.8762, 0.3643], ["As", 0.3761, 0.6222, 0.3668], ["As", 0.6236, 0.3804, 0.3627], ["As", 0.8707, 0.1322, 0.3623], ["As", 0.6339, 0.8684, 0.3688], ["As", 0.8662, 0.6383, 0.3668], ["In", 0.002, 0.2525, 0.3236], ["In", 0.2502, 0.9987, 0.3243], ["In", 0.9968, 0.7474, 0.3245], ["In", 0.2519, 0.501, 0.3242], ["In", 0.5011, 0.2502, 0.3241], ["In", 0.7483, 0.9979, 0.3248], ["In", 0.5031, 0.75, 0.326], ["In", 0.754, 0.5072, 0.3245], ["As", 0.125, 0.125, 0.2833], ["As", 0.375, 0.375, 0.2833], ["As", 0.125, 0.625, 0.2833], ["As", 0.375, 0.875, 0.2833], ["As", 0.625, 0.125, 0.2833], ["As", 0.875, 0.375, 0.2833], ["As", 0.625, 0.625, 0.2833], ["As", 0.875, 0.875, 0.2833], ["In", 0.0, 0.0, 0.2428], ["In", 0.25, 0.25, 0.2428], ["In", 0.0, 0.5, 0.2428], ["In", 0.25, 0.75, 0.2428], ["In", 0.5, 0.0, 0.2428], ["In", 0.75, 0.25, 0.2428], ["In", 0.5, 0.5, 0.2428], ["In", 0.75, 0.75, 0.2428], ["As", 0.125, 0.375, 0.2023], ["As", 0.375, 0.125, 0.2023], ["As", 0.125, 0.875, 0.2023], ["As", 0.375, 0.625, 0.2023], ["As", 0.625, 0.375, 0.2023], ["As", 0.875, 0.125, 0.2023], ["As", 0.625, 0.875, 0.2023], ["As", 0.875, 0.625, 0.2023], ["In", 0.0, 0.25, 0.1619], ["In", 0.25, 0.0, 0.1619], ["In", 0.0, 0.75, 0.1619], ["In", 0.25, 0.5, 0.1619], ["In", 0.5, 0.25, 0.1619], ["In", 0.75, 0.0, 0.1619], ["In", 0.5, 0.75, 0.1619], ["In", 0.75, 0.5, 0.1619], ["As", 0.125, 0.125, 0.1214], ["As", 0.375, 0.375, 0.1214], ["As", 0.125, 0.625, 0.1214], ["As", 0.375, 0.875, 0.1214], ["As", 0.625, 0.125, 0.1214], ["As", 0.875, 0.375, 0.1214], ["As", 0.625, 0.625, 0.1214], ["As", 0.875, 0.875, 0.1214], ["In", 0.9955, 0.0009, 0.0797], ["In", 0.2473, 0.2534, 0.081], ["In", 0.9999, 0.5035, 0.08], ["In", 0.2518, 0.7472, 0.0796], ["In", 0.5039, 0.9943, 0.0817], ["In", 0.7574, 0.244, 0.0827], ["In", 0.4929, 0.5047, 0.0819], ["In", 0.7554, 0.7513, 0.0783], ["As", 0.1266, 0.3801, 0.0392], ["As", 0.3756, 0.1216, 0.0429], ["As", 0.1175, 0.8696, 0.0386], ["As", 0.37, 0.6172, 0.038], ["As", 0.624, 0.3698, 0.0481], ["As", 0.8686, 0.1268, 0.0364], ["As", 0.6314, 0.8859, 0.0373], ["As", 0.8871, 0.6297, 0.0357], ["In", 0.9957, 0.2609, 0.0004], ["In", 0.2252, 0.0231, 0.0069], ["In", 0.0202, 0.7435, 0.9897], ["In", 0.2574, 0.4808, 0.9936], ["In", 0.5121, 0.2428, 0.007], ["In", 0.7175, 0.0386, 0.9937], ["In", 0.5194, 0.7339, 0.0049], ["In", 0.7283, 0.5077, 0.0098], ["B", 0.5109, 0.4055, 0.6706], ["Sr", 0.6358, 0.941, 0.6772], ["O", 0.049, 0.6114, 0.6341], ["O", 0.5603, 0.1683, 0.4797], ["O", 0.9342, 0.7278, 0.8245], ["O", 0.8573, 0.3145, 0.7048], ["O", 0.7979, 0.5057, 0.8004], ["O", 0.2602, 0.7945, 0.7067], ["Sr", 0.6408, 0.4249, 0.8357], ["B", 0.1464, 0.1109, 0.9489], ["Sr", 0.9842, 0.7773, 0.674], ["O", 0.1336, 0.3431, 0.8478], ["O", 0.8226, 0.2202, 0.6064], ["O", 0.2943, 0.7884, 0.4524], ["O", 0.1045, 0.5254, 0.87], ["Sr", 0.0904, 0.3012, 0.7836], ["O", 0.7202, 0.2644, 0.5542], ["O", 0.4748, 0.4882, 0.8014], ["O", 0.8969, 0.3866, 0.4253], ["Sr", 0.6937, 0.6137, 0.927], ["O", 0.7935, 0.9777, 0.949], ["O", 0.3823, 0.5207, 0.8788], ["B", 0.309, 0.2251, 0.7671], ["B", 0.6127, 0.0414, 0.5699], ["O", 0.6228, 0.1366, 0.4201], ["O", 0.4365, 0.4316, 0.6923], ["O", 0.5989, 0.143, 0.9719], ["O", 0.3703, 0.283, 0.5694], ["Sr", 0.2712, 0.8717, 0.5414], ["O", 0.0515, 0.8281, 0.5247], ["O", 0.9862, 0.151, 0.7585], ["B", 0.9121, 0.394, 0.7227], ["O", 0.8113, 0.6617, 0.4554], ["O", 0.709, 0.6377, 0.8596], ["O", 0.3564, 0.3687, 0.4264], ["B", 0.0057, 0.4839, 0.5156], ["O", 0.2418, 0.5749, 0.6547], ["O", 0.513, 0.9368, 0.6246], ["O", 0.7841, 0.1843, 0.815], ["B", 0.8421, 0.9616, 0.4488], ["Sr", 0.0263, 0.207, 0.6931], ["O", 0.6916, 0.3771, 0.7658], ["B", 0.3859, 0.848, 0.4637], ["Sr", 0.5742, 0.9775, 0.4938], ["O", 0.8922, 0.0598, 0.4521], ["B", 0.2942, 0.6555, 0.7764], ["O", 0.9225, 0.831, 0.9546], ["B", 0.9718, 0.8091, 0.8447], ["O", 0.2208, 0.1409, 0.6965], ["Sr", 0.219, 0.2858, 0.5295], ["B", 0.8578, 0.4191, 0.9451], ["Sr", 0.343, 0.0185, 0.8103], ["Sr", 0.4277, 0.058, 0.9274], ["O", 0.589, 0.5071, 0.5099], ["O", 0.4156, 0.8432, 0.4991], ["Sr", 0.2175, 0.4544, 0.7113], ["O", 0.353, 0.2007, 0.6535], ["B", 0.743, 0.2001, 0.5815], ["B", 0.256, 0.2175, 0.6718], ["O", 0.0886, 0.129, 0.9196], ["O", 0.063, 0.5698, 0.5012], ["O", 0.2315, 0.1588, 0.7823], ["O", 0.6144, 0.9253, 0.5702], ["O", 0.2998, 0.6635, 0.9361], ["O", 0.4049, 0.3621, 0.987], ["O", 0.4389, 0.7854, 0.9582], ["B", 0.8135, 0.2141, 0.8487], ["O", 0.9972, 0.9653, 0.697], ["B", 0.3147, 0.3466, 0.4603], ["O", 0.119, 0.149, 0.983], ["O", 0.483, 0.6439, 0.9169], ["O", 0.5812, 0.4939, 0.4475], ["O", 0.3821, 0.5772, 0.5864], ["Sr", 0.7378, 0.9778, 0.8826], ["O", 0.8764, 0.1381, 0.868], ["O", 0.0213, 0.3747, 0.5065], ["O", 0.1254, 0.9486, 0.8096], ["O", 0.0908, 0.0284, 0.5996], ["Sr", 0.8886, 0.0168, 0.6074], ["Sr", 0.9221, 0.3225, 0.562], ["O", 0.2837, 0.3314, 0.7569], ["O", 0.9315, 0.509, 0.5424], ["B", 0.1041, 0.4527, 0.8426], ["O", 0.3461, 0.3944, 0.4909], ["Sr", 0.9909, 0.2882, 0.8951], ["O", 0.7088, 0.273, 0.4545], ["O", 0.8718, 0.0958, 0.6718], ["O", 0.1092, 0.6711, 0.7168], ["B", 0.1939, 0.7297, 0.7278], ["O", 0.4484, 0.919, 0.4431], ["B", 0.7755, 0.4493, 0.7704], ["B", 0.2834, 0.5812, 0.5692], ["O", 0.8524, 0.472, 0.7422], ["Sr", 0.4961, 0.3615, 0.7529], ["Sr", 0.969, 0.6154, 0.7706], ["O", 0.7942, 0.3152, 0.8647], ["O", 0.4024, 0.1208, 0.8638], ["O", 0.9057, 0.961, 0.5442], ["O", 0.4331, 0.8757, 0.6942], ["B", 0.2016, 0.6907, 0.9532], ["Sr", 0.7635, 0.4761, 0.4719], ["Sr", 0.3766, 0.1112, 0.5959], ["Sr", 0.0588, 0.6475, 0.5652], ["O", 0.9343, 0.3396, 0.9559], ["O", 0.2275, 0.2731, 0.46], ["O", 0.0596, 0.4849, 0.8102], ["O", 0.2237, 0.8833, 0.6069], ["B", 0.9001, 0.9904, 0.6806], ["O", 0.088, 0.8084, 0.8538], ["O", 0.8804, 0.7733, 0.7366], ["Sr", 0.5295, 0.3008, 0.5277], ["O", 0.6977, 0.0923, 0.5877], ["B", 0.5238, 0.8919, 0.5916], ["Sr", 0.9948, 0.2381, 0.4588], ["O", 0.632, 0.6246, 0.9871], ["O", 0.0294, 0.8519, 0.6143], ["Sr", 0.135, 0.0177, 0.7446], ["O", 0.3492, 0.5738, 0.7574], ["B", 0.4089, 0.7002, 0.9377], ["O", 0.9174, 0.8948, 0.8598], ["B", 0.3615, 0.3341, 0.954], ["B", 0.8495, 0.8644, 0.749], ["B", 0.6864, 0.7358, 0.851], ["O", 0.221, 0.0709, 0.5536], ["Sr", 0.7801, 0.1737, 0.7513], ["O", 0.8768, 0.4809, 0.9161], ["O", 0.0701, 0.1913, 0.5661], ["B", 0.4731, 0.5404, 0.8973], ["O", 0.106, 0.1302, 0.4201], ["Sr", 0.3611, 0.783, 0.6372], ["O", 0.3308, 0.9394, 0.7445], ["O", 0.7411, 0.9229, 0.4582], ["Sr", 0.7283, 0.2371, 0.6633], ["O", 0.565, 0.4772, 0.8993], ["Sr", 0.482, 0.6679, 0.537], ["Sr", 0.2563, 0.5822, 0.4796], ["O", 0.7556, 0.4249, 0.9617], ["O", 0.8178, 0.9543, 0.7617], ["O", 0.2202, 0.7264, 0.7649], ["Sr", 0.902, 0.5528, 0.8555], ["B", 0.5057, 0.1668, 0.8674], ["B", 0.1454, 0.5903, 0.6437], ["O", 0.5317, 0.0921, 0.5532], ["B", 0.1639, 0.8778, 0.8347], ["O", 0.196, 0.3125, 0.6661], ["O", 0.9068, 0.882, 0.429], ["B", 0.3476, 0.8709, 0.7172], ["O", 0.2003, 0.5073, 0.576], ["Sr", 0.9363, 0.0414, 0.8127], ["Sr", 0.3245, 0.3989, 0.6164], ["O", 0.623, 0.117, 0.7008], ["O", 0.2682, 0.8672, 0.8459], ["Sr", 0.4225, 0.0918, 0.7065], ["O", 0.5829, 0.3792, 0.6487], ["O", 0.3373, 0.6391, 0.8102], ["O", 0.4111, 0.2576, 0.9331], ["O", 0.4149, 0.1861, 0.7629], ["Sr", 0.3265, 0.3309, 0.8758], ["B", 0.1287, 0.0989, 0.5719], ["O", 0.449, 0.8212, 0.5786], ["O", 0.1405, 0.7778, 0.9442], ["O", 0.4491, 0.6041, 0.4776], ["O", 0.1167, 0.6227, 0.4257], ["O", 0.1585, 0.6209, 0.9782], ["O", 0.8321, 0.9077, 0.6667], ["B", 0.1176, 0.9165, 0.6077], ["B", 0.8182, 0.865, 0.944], ["Sr", 0.9919, 0.7227, 0.4652], ["B", 0.6274, 0.1922, 0.4525], ["Sr", 0.243, 0.6657, 0.8698], ["B", 0.9793, 0.8974, 0.5346], ["O", 0.0243, 0.3997, 0.7247], ["O", 0.269, 0.3916, 0.9449], ["O", 0.2638, 0.665, 0.544], ["O", 0.5826, 0.11, 0.888], ["O", 0.6588, 0.832, 0.844], ["B", 0.3992, 0.5555, 0.7925], ["O", 0.5251, 0.273, 0.8579], ["Sr", 0.0507, 0.9254, 0.9109], ["O", 0.2329, 0.0344, 0.9502], ["B", 0.5351, 0.5345, 0.4788], ["Sr", 0.6319, 0.2916, 0.917], ["O", 0.7514, 0.8053, 0.9236]]}, "definitions": "The barrier for holes is the channel's valence edge less the insulator's, and that for electrons is the insulator's conduction edge less the channel's. By our own rule, the glass's valence edge passes over one filled level for every 20 anions, which in oxides usually puts it 0.2 to 0.7 eV under the highest, and with nitrogen can put it further. Its conduction edge passes over up to as many empty levels that are spread over fewer than ten atoms.", "run_times": ["r²SCAN and HSE06 on the channel's crystal in our DFT code (8 atoms): 52 s on 16 vCPUs (AMD EPYC).", "melt, quench and vibrations of the glass with PET-MAD, 6 runs (117 atoms): 2,378 to 2,568 s each on 4 vCPUs (AMD EPYC).", "r²SCAN relaxation of the glass in our DFT code, 6 runs (117 atoms): 240 to 799 s each on 16 vCPUs (AMD EPYC, Intel Xeon).", "levels of the glass in our DFT code, once with HSE06 and twice with dielectric-dependent PBE0, 6 runs (117 atoms): 255 to 711 s each on 16 vCPUs (AMD EPYC, Intel Xeon).", "melt and quench of the insulator on the channel with PET-MAD, 10 runs (271 atoms): 729 to 1,954 s each on 16 vCPUs (AMD EPYC, Intel Xeon).", "r²SCAN relaxation of the stack in our DFT code, 10 runs (271 atoms): 313 to 844 s each on 16 vCPUs (AMD EPYC, Intel Xeon)."]}